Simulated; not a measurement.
{"formula": "Rb5OIBr2", "space_group": "Immm", "property": "effective masses", "method": {"name": "r²SCAN+rVV10 without spin–orbit coupling or phonons, as the bare bands' conductivity masses, averaged over each edge's carriers at 300 K", "program": "The DFT code and BoltzTraP2 26.3.1"}, "notes": ["A carrier's mass is the harmonic mean over directions.", "The distance to the next band is the least at one k-point, among the states within 0.1 eV of the edge.", "Values are capped at 50 mₑ. A heavier mass is only rough, and the interpolation's noise can make it far too light.", "The remaining notes are on the crystal's structure and ground state.", "The gap in r²SCAN+rVV10 is typically 20 to 30% too narrow, by our tests."], "caution": "Some of these results are doubtful; see the notes after them.", "structure": {"cell": {"a": 5.365, "b": 7.845, "c": 16.227}, "sites": [["Rb", "2a", 0, 0, 0], ["Rb", "8l", 0, 0.2652, 0.3777], ["O", "2b", 0, 0.5, 0.5], ["I", "2d", 0.5, 0, 0.5], ["Br", "4i", 0, 0, 0.2085]], "relaxed_in": "r²SCAN+rVV10", "starting_structure": "a calculated one from the Alexandria database"}, "values": {"electron_mass_mₑ": 0.39, "electron_masses_by_direction_mₑ": {"along a": 0.36, "along b": 0.4, "along c": 0.42}, "electron_density_of_states_mass_mₑ": 0.38, "effective_density_of_conduction_states_at_300_K_per_cm3": 5.9e+18, "conduction_bottom_at": "Γ", "distance_to_the_next_conduction_band_eV": 1.28, "hole_mass_mₑ": 1.4, "hole_masses_by_direction_mₑ": {"along a": 0.48, "along c": "over 50", "along b": "over 50"}, "hole_density_of_states_mass_mₑ": 6.5, "effective_density_of_valence_states_at_300_K_per_cm3": 4.1e+20, "valence_top_at": "Γ", "distance_to_the_next_valence_band_eV": 0.5}, "ground_state": {"method": "r²SCAN+rVV10", "program": "dft", "energy_above_hull_meV_per_atom": 14, "magnetic_order": "none"}, "notes_on_the_results": {"notes": ["Holes, whose edge lies at Γ: 0.48 mₑ along a, 580 along c and 2300 along b, with a harmonic mean of 1.45. Their density-of-states mass, with all bands and valleys, is 6.49 mₑ. At the edge's own wavevector, the next band lies 0.59 eV lower. Among the states within 0.1 eV of the edge, that vertical distance falls to about 0.50 eV.", "The gap of these bands, 1.19 eV, is well under HSE06's with spin–orbit coupling, 2.06, so their edges may be other states than the real ones, or have other shapes."], "on_the_method": {"known_error": "These bands' gap is far from HSE06's, which our tests don't cover, and a light band's mass can then be off by a factor of two or more."}}, "run_times": {"this_property": ["r²SCAN+rVV10 single point with band energies, 2 runs (9 atoms, 24 k-points): 10 s (bands at 1 k-point) and 15 s (bands at 34 k-points) on 4 vCPUs (Intel Xeon).", "r²SCAN+rVV10 single point with band energies, 5 runs (9 atoms, 24 k-points): from 10 s (bands at 252 k-points) to 19 s (bands at 320 k-points) on 16 vCPUs (Intel Xeon), summing to 64 s.", "BoltzTraP2, band interpolation and Boltzmann transport (9 atoms, 2 bands, 612 irreducible k-points): 10 s on 4 vCPUs (AMD EPYC).", "Together these used 19 vCPU-minutes."]}}